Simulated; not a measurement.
{"formula": "Rb2NaNpCl6", "space_group": "P2_1/c", "property": "effective masses", "method": {"name": "r²SCAN+rVV10 without spin–orbit coupling or phonons, as the bare bands' conductivity masses, averaged over each edge's carriers at 300 K", "program": "The DFT code and BoltzTraP2 26.3.1"}, "notes": ["A carrier's mass is the harmonic mean over directions.", "The distance to the next band is the least at one k-point, among the states within 0.1 eV of the edge.", "A density-of-states mass is that of one band with both spins which would hold as many carriers.", "The moments are held in their order, which a real crystal may have lost at 300 K. Another order, even of nearly the same energy, can halve or double a heavy mass.", "Values are capped at 50 mₑ. A heavier mass is only rough, and the interpolation's noise can make it far too light.", "In reality an actinide's 5f bands are much changed by spin–orbit coupling and by correlation, which are left out, so the figures for any edge that is made of them are only a rough guide.", "Coordinates of k are in the reciprocal axes of the conventional cell.", "The remaining notes are on the crystal's structure and ground state.", "A partly filled 5f shell has several states in r²SCAN, and a calculation can end in one that is up to 0.1 eV per atom above the lowest, with another gap and another ranking of the magnetic orders.", "The ground state's moments on neptunium are the spins alone, without the orbital moments that spin–orbit coupling brings. The real moments on neptunium, and their order, may be quite different, or they may vanish.", "r²SCAN puts the filled 5f levels of neptunium too high and the empty ones too low, so the real gap may be much wider than r²SCAN's, as it was by 1.5 to 2 eV in our tests of three dioxides.", "With spin–orbit coupling a gap in r²SCAN+rVV10 is usually too narrow, so it needn't be nearer the real one than the gap without.", "r²SCAN+rVV10 can choose the wrong magnetic order, or give one to a crystal that really has none."], "caution": "Some of these results are doubtful; see the notes after them.", "structure": {"cell": {"a": 7.322, "b": 7.733, "c": 12.852, "beta": 124.18}, "sites": [["Rb", "4e", 0.2299, 0.065, 0.7509], ["Na", "2a", 0, 0, 0], ["Np", "2d", 0.5, 0, 0.5], ["Cl", "4e", 0.1542, 0.1991, 0.4561], ["Cl", "4e", 0.2675, 0.7023, 0.4615], ["Cl", "4e", 0.3308, 0.0202, 0.2496]], "relaxed_in": "r²SCAN+rVV10", "starting_structure": "a calculated one from the Alexandria database"}, "values": {"electron_mass_mₑ": "over 50", "electron_masses_by_direction_mₑ": {"at 16° from c": "over 50", "along b": "over 50", "at 16° from the normal to the bc plane": "over 50"}, "electron_density_of_states_mass_mₑ": 21, "effective_density_of_conduction_states_at_300_K_per_cm3": 2.4e+21, "conduction_bottom_at": "zone-boundary point k = (0.5, 0, 0)", "distance_to_the_next_conduction_band_of_its_spin_eV": 0.0, "distance_to_the_conduction_bottom_of_the_other_spin_eV": 0.77, "hole_mass_mₑ": "over 50", "hole_masses_by_direction_mₑ": {"along b": 40, "at 3° from a": "over 50", "at 3° from the normal to the ab plane": "over 50"}, "hole_density_of_states_mass_mₑ": 18, "effective_density_of_valence_states_at_300_K_per_cm3": 1.8e+21, "valence_top_at": "zone-boundary point k = (0.5, 0, 0)", "distance_to_the_next_valence_band_of_its_spin_eV": 0.0, "distance_to_the_valence_top_of_the_other_spin_eV": "over 3"}, "ground_state": {"method": "r²SCAN+rVV10", "program": "dft", "energy_above_hull_meV_per_atom": 32, "magnetic_order": "ferromagnetic", "kind_of_order_is_decided_in_this_method": false}, "notes_on_the_results": {"notes": ["Electrons, whose edge lies at the zone-boundary point k = (0.5, 0, 0): 610 mₑ at 16° from c, 1000 along b and 1200 at 16° from the normal to the bc plane, with a harmonic mean of 880. Their density-of-states mass, that of one band with both spins which would hold as many carriers as all their valleys do, is 21.0 mₑ. At the edge's own wavevector, the next band of its spin lies 0.02 eV higher. Among the states within 0.1 eV of the edge, that vertical distance falls to zero. The other spin's edge lies about 0.77 eV higher.", "Holes, whose edge lies at the zone-boundary point k = (0.5, 0, 0): 40.1 mₑ along b, 800 at 3° from a and 1700 at 3° from the normal to the ab plane, with a harmonic mean of 110. Their density-of-states mass, that of one band with both spins which would hold as many carriers as all their valleys do, is 17.6 mₑ. At the edge's own wavevector, the next band of its spin lies 0.01 eV lower. Among the states within 0.1 eV of the edge, that vertical distance falls to zero. The other spin's edge lies about 3.03 eV lower.", "The gap of these bands, 1.90 eV, is well under HSE06's, 3.82, so their edges may be other states than the real ones, or have other shapes.", "A check of the slopes at some points suggests that the interpolation makes the electrons about 13% too heavy.", "The remaining notes are on the crystal's structure and ground state.", "The magnetic order is undecided, since the lowest states are too close to rank with confidence. The spins lie 7.3 Å or more apart and hardly couple, so they would be paramagnetic at all but the lowest temperatures."], "on_the_method": {"known_error": "We have no test on magnets or on bands as narrow as its electrons' and holes', whose masses depend strongly on the functional, and whose real carriers often hop as small polarons."}}, "run_times": {"this_property": ["r²SCAN+rVV10 single point with band energies, 4 runs (20 atoms, 64 k-points, spin-polarised): from 5.3 min (bands at 33 k-points) to 8.9 min (bands at 320 k-points) on 16 vCPUs (Intel Xeon), summing to 25 min.", "BoltzTraP2, band interpolation and Boltzmann transport (20 atoms, 14 bands, 33 irreducible k-points): 6 s on 4 vCPUs (AMD EPYC).", "Together these used 6.8 vCPU-hours."]}}